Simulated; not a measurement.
{"material": "amorphous Ta₆₄Si₃₆ oxide", "nominal_atomic_percent": {"O": 69.88, "Si": 10.84, "Ta": 19.28}, "how_its_cells_were_made": "The learned potential PET-MAD-S 1.6 cooled 6 melts of about 102 atoms (starting temperature 4300 to 4500 K) at 95 to 99 K/ps, with its pressure corrected to DFT's, to 45% of their starting temperature, and then to 300 K in a few ps. VASP, in r²SCAN+rVV10 without spin, then relaxed each glass's atoms and volume at 0 K. Springs kept the hot anions from pairing. So fast a quench leaves more disorder than a real glass has, and the composition may really crystallise or unmix.", "cell": "Number 3 of 6. One cell's values scatter about the glass's.", "atoms_in_the_cell": {"O": 72, "Si": 11, "Ta": 20}, "structure": {"method": "A learned potential's quench, last relaxed in r²SCAN+rVV10 by our DFT code.", "cubic_cell_side_angstrom": 11.465, "positions_angstrom": {"O": [[8.0, 0.6, 3.27], [9.59, 10.65, 7.89], [1.45, 3.94, 5.71], [8.04, 4.79, 6.5], [3.89, 4.4, 3.99], [0.87, 1.66, 7.25], [10.04, 1.71, 9.98], [9.81, 6.67, 7.26], [3.54, 8.9, 1.93], [5.52, 6.37, 3.05], [2.77, 10.61, 11.41], [10.96, 8.94, 6.59], [3.53, 0.89, 7.38], [4.92, 2.37, 9.04], [5.94, 2.38, 3.57], [7.91, 0.36, 9.62], [8.08, 10.77, 0.89], [4.18, 8.4, 10.91], [10.91, 10.67, 10.27], [6.76, 3.81, 10.33], [0.2, 8.07, 0.02], [2.79, 3.43, 7.78], [10.34, 3.56, 7.0], [3.69, 6.3, 1.14], [1.99, 6.56, 3.33], [7.46, 6.22, 8.68], [8.48, 6.52, 1.99], [0.2, 7.95, 8.89], [7.32, 8.94, 2.85], [8.21, 7.05, 4.86], [10.54, 1.04, 0.95], [9.73, 8.95, 1.72], [0.24, 2.43, 3.3], [0.88, 5.52, 7.73], [3.95, 4.49, 10.57], [6.7, 11.23, 7.02], [6.64, 9.73, 9.75], [5.34, 3.71, 1.23], [4.14, 8.36, 7.12], [10.87, 3.64, 0.55], [7.81, 8.57, 7.36], [0.33, 3.59, 9.44], [6.34, 1.45, 11.06], [10.64, 10.99, 3.14], [6.05, 6.29, 11.17], [7.31, 4.43, 3.48], [11.07, 6.41, 2.32], [8.9, 6.94, 11.01], [8.47, 2.51, 0.45], [2.23, 6.72, 10.18], [1.15, 10.66, 7.91], [3.6, 5.85, 6.52], [1.91, 0.62, 1.88], [3.56, 1.73, 0.05], [1.12, 1.1, 10.83], [11.25, 5.82, 10.67], [9.0, 9.74, 4.57], [2.76, 10.16, 5.73], [0.27, 8.51, 3.81], [8.12, 2.69, 8.15], [9.38, 2.85, 2.73], [2.25, 1.22, 4.75], [4.69, 6.47, 8.83], [9.21, 4.28, 10.09], [11.36, 6.25, 5.02], [5.25, 10.48, 0.65], [1.78, 7.8, 6.2], [3.86, 8.08, 4.52], [0.26, 11.35, 5.3], [6.02, 6.63, 6.46], [4.69, 3.01, 6.34], [8.44, 2.43, 5.54]], "Si": [[3.13, 8.61, 5.87], [9.88, 2.53, 1.23], [11.0, 0.74, 10.85], [3.9, 9.58, 0.47], [0.43, 6.87, 3.62], [0.7, 7.11, 10.26], [4.68, 6.85, 7.29], [8.73, 3.4, 6.85], [2.36, 0.68, 0.32], [4.06, 2.38, 7.71], [10.8, 4.26, 10.51]], "Ta": [[4.91, 2.95, 10.89], [10.81, 9.75, 4.87], [10.12, 7.36, 0.96], [8.74, 10.4, 2.71], [0.84, 0.83, 3.44], [0.68, 3.49, 7.55], [7.94, 6.72, 6.79], [3.66, 7.23, 2.78], [4.11, 6.48, 10.66], [7.65, 10.31, 8.13], [3.27, 4.2, 5.79], [2.02, 0.32, 6.42], [6.75, 11.03, 11.11], [0.17, 6.91, 6.8], [8.12, 2.27, 10.02], [5.51, 4.12, 2.99], [7.88, 2.46, 3.79], [7.34, 7.12, 3.24], [11.14, 9.86, 8.54], [7.61, 5.65, 10.36]]}}, "density": {"method": "The volume that VASP's r²SCAN+rVV10 gave after the learned potential's quench.", "known_error": "It was 4% from the measured density (root mean square) in 45 oxide glasses and dense films.", "g_per_cm3": 5.6}, "thermal_conductivity": {"method": "Calculated by the harmonic theory of Allen and Feldman, in r²SCAN+rVV10 without spin, by our plane-wave PAW DFT code. That relaxed the cell's atoms again at its volume, to 0.003 eV/Å, and found its force constants by perturbation theory, at 500 eV and Γ. They were interpolated to 4×4×4 wavevectors, with the long-ranged forces of the Born charges. A mode's diffusivity sums its couplings to the others by the heat flux, and we gave that sum's delta function a Gaussian's standard deviation of 1.2 meV, which is four spacings of the lower half of the modes. The modes have Bose–Einstein statistics, and the structure is frozen at every temperature. Anharmonicity, the long free paths of sound waves, any electrons' heat and a film's interfaces are left out.", "known_error": "It usually reads low, and it failed its check on films. For about 55 bulk oxide glasses at room temperature, it gave a median 0.8 of the measured value, and 0.65 to 1.1 for eight in ten. About a quarter of those were measured as diffusivities, which we multiplied by our own heat capacities. For 19 oxide and nitride films the median was 0.8 too, but that range was 0.5 to 1.6, and it predicted the changes between one laboratory's films no better than assuming none. In–Zn and In–Ga–Zn oxides read 0.45 to 0.75, and no oxide of Hf or Zr could be checked. Other temperatures are nearly unchecked, and the cold values can be much lower still, as Si₃N₄'s was at 100 K.", "at_300_k_w_per_m_k": 0.59, "along_x_y_and_z_at_300_k_w_per_m_k": [0.581, 0.613, 0.575], "by_temperature_w_per_m_k": {"100 K": 0.315, "150 K": 0.419, "200 K": 0.492, "250 K": 0.547, "300 K": 0.59, "400 K": 0.651, "500 K": 0.689, "600 K": 0.714}}, "dielectric_response": {"method": "Perturbation theory in r²SCAN+rVV10 by our DFT code, on a shifted 2×2×2 mesh, with the ions' part from the harmonic modes at Γ. One soft mode can dominate that part in a cell.", "known_error": "These weren't themselves checked against measurements. In 356 oxide cells both constants were a median 2% above those of a method in VASP, whose static constant erred by about 25% against measured oxides. That one was 1.6 to 1.8 times too high for five of nine films with much La or Zr, and only 0.4 to 0.6 of the four highest measured constants, those of Nb₂O₅, SrTa₂O₆, LaLuO₃ and a bismuth borate.", "electronic_dielectric_constant": 3.35, "static_dielectric_constant": 10.6, "mean_born_charges_e": {"O": -2.16, "Si": 3.93, "Ta": 5.61}}, "run_times": ["r²SCAN+rVV10 relaxation, perturbation theory with a field and Allen–Feldman sums in our DFT code (103 atoms): 672 s on 16 vCPUs (AMD EPYC)."]}